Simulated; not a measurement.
{"material": "amorphous As₂₂Ge₅Se₅₁S₂₂", "family": "infrared chalcogenide glasses", "design": {"base": "Se", "second": "Ge", "second_percent": 5, "third": "S", "third_percent": 22, "fourth": "As", "fourth_percent": 22}, "nominal_atomic_percent": {"As": 22.0, "Ge": 5.0, "S": 22.0, "Se": 51.0}, "method": "One cell of this glass, which learned potentials quenched from the melt and DFT then relaxed. One cell's values scatter about the glass's. The melts were cooled under a load, which was chosen to bring six trial glasses near their measured densities. So fast a quench leaves more disorder than a real glass has, and the composition may really crystallise or unmix. VASP then calculated the cells in r²SCAN+rVV10 at one k-point, without spin. A cell counts as relaxed if no force is over 0.15 eV/Å. A learned potential proposes how the ions follow a strain or a field, and directions in which it slides are pinned. That can leave one cell's modulus a fifth too high. The moduli are Voigt's averages, an upper bound. Neighbours are counted within 0.4 Å of the sum of their covalent radii but not across four-membered rings, and their means are over the atoms. The mean bond length averages each kind of bond's median. The formation energy is from the elements' crystals and molecules, whose runs had their own cutoff and k-meshes, with no correction. The electrons' responses are plain r²SCAN's. The spectrum is of independent electrons on a finer mesh, with the empty bands raised by HSE06's shift. Tauc's line is fitted where α is 100,000 to 400,000 per cm. The index is at 1550 nm, from that spectrum alone. The index leaves out the defects' absorption, below the Tauc gap or under 0.25 eV in r²SCAN. A nearly gapless cell's index can be a fifth from the others'.", "check_against_measurements": {"summary": "Against measurements on chalcogenide films and glasses, this method's mean error, and its root-mean-square error in a change, were: density 3% low and 4% (32 cases, and 1 with no value); Young's modulus 14% low and 20% (32 cases); index 7% high and 11% (18 cases); dielectric constant κ 4% high and 24% (8 cases, and 2 with no value); Tauc gap 22% low and 29% (27 cases). Over amorphous materials of all sorts, they were 1% high and 2% for 50 bond lengths, and 1% high and 13% for 53 coordination numbers. Between like materials the Tauc gap did no better than predicting no change. There were too few cases to judge dielectric constant κ. No formation energy or thermal conductivity was compared.", "properties": {"density": {"bar": "met", "least_change_taken_as_resolved": "10%"}, "Young's modulus": {"bar": "missed, with an error in a change of 20%, against a bar of 13% and 44% for predicting no change", "least_change_taken_as_resolved": "22%"}, "refractive index": {"bar": "missed, with an error in a change of 11%, against a bar of 3.5% and 22% for predicting no change", "least_change_taken_as_resolved": "13%"}, "mean bond length": {"bar": "missed, with an error in a change of 2.7% among films, against a bar of 2% and 22% for predicting no change", "least_change_taken_as_resolved": "4%"}, "mean coordination number": {"bar": "missed, with an error in a change of 13% (15% among films), against a bar of 10% and 69% for predicting no change", "least_change_taken_as_resolved": "17%"}}, "failed": {"Tauc gap, between like materials": "an error in a change of 29%, against a bar of 9% and 24% for predicting no change"}}, "atoms_in_the_cell": {"As": 22, "Ge": 5, "S": 22, "Se": 51}, "density_g_per_cm3": 3.861, "youngs_modulus_gpa": 13.209, "mean_coordination": 2.32, "mean_bond_length_angstrom": 2.342, "formation_energy_ev_per_atom": -0.041, "bulk_modulus_gpa": 11.789, "shear_modulus_gpa": 5.029, "failures": [], "structure_from_the_learned_potential": {"cubic_cell_side_angstrom": 14.329, "positions_angstrom": {"As": [[0.773, 3.181, 4.914], [6.582, 2.634, 13.633], [10.141, 3.626, 14.109], [7.532, 5.381, 3.317], [6.97, 12.917, 5.294], [3.395, 8.768, 1.795], [6.794, 2.05, 2.598], [1.891, 7.622, 13.022], [12.26, 9.518, 11.983], [3.858, 3.061, 0.994], [5.657, 4.651, 10.772], [13.484, 4.459, 1.615], [8.264, 8.469, 1.89], [4.174, 3.595, 4.648], [8.372, 11.92, 8.457], [0.82, 13.446, 9.55], [12.63, 13.228, 2.026], [12.849, 12.848, 12.104], [5.621, 10.101, 10.144], [13.777, 5.779, 7.044], [3.568, 13.988, 7.275], [10.596, 13.594, 4.921]], "Ge": [[9.461, 0.528, 1.151], [0.839, 6.224, 10.003], [11.75, 6.12, 11.618], [1.276, 7.835, 4.444], [11.067, 7.734, 0.267]], "S": [[2.15, 9.039, 11.248], [10.991, 9.831, 13.903], [5.055, 4.32, 13.875], [13.657, 11.377, 1.209], [11.0, 8.054, 10.78], [12.729, 6.613, 13.554], [8.997, 6.534, 4.648], [14.265, 6.101, 4.828], [11.512, 5.338, 2.446], [6.493, 7.312, 2.686], [5.892, 11.433, 3.897], [1.696, 0.973, 7.284], [0.418, 9.745, 5.318], [9.642, 1.485, 13.442], [2.366, 13.888, 13.956], [10.207, 5.548, 7.711], [1.58, 5.807, 7.95], [8.92, 7.005, 7.927], [0.453, 8.465, 10.26], [0.559, 12.155, 11.403], [6.954, 10.112, 0.955], [7.359, 0.015, 1.774]], "Se": [[3.456, 4.762, 2.633], [10.251, 2.166, 2.737], [4.949, 1.379, 3.974], [1.683, 2.983, 14.225], [1.162, 7.879, 2.074], [4.751, 0.937, 8.956], [3.536, 7.411, 5.117], [10.478, 12.731, 1.007], [13.613, 9.066, 7.057], [9.023, 11.749, 4.916], [12.362, 12.16, 4.189], [4.505, 13.826, 0.18], [7.658, 10.522, 13.211], [7.024, 6.594, 11.181], [14.205, 1.602, 11.771], [10.397, 1.438, 7.765], [3.927, 11.123, 4.813], [1.127, 0.786, 5.134], [9.875, 9.119, 7.423], [13.439, 3.392, 6.683], [11.386, 11.395, 10.785], [8.507, 2.089, 4.312], [8.14, 0.884, 8.162], [10.499, 5.134, 5.39], [8.848, 6.906, 0.104], [5.593, 11.196, 12.295], [5.087, 7.794, 10.478], [7.204, 2.911, 11.325], [12.43, 2.888, 0.079], [1.237, 11.655, 2.371], [2.821, 12.284, 8.824], [4.056, 7.82, 13.99], [2.341, 5.618, 11.727], [11.446, 13.768, 7.181], [4.185, 3.111, 8.177], [9.99, 4.546, 11.786], [6.13, 4.879, 5.22], [5.474, 0.704, 12.726], [1.346, 0.917, 1.015], [1.884, 1.037, 10.565], [11.502, 8.738, 5.882], [6.214, 11.92, 7.392], [2.771, 10.905, 0.795], [4.073, 9.323, 6.336], [11.92, 7.501, 2.476], [12.448, 0.457, 10.726], [6.124, 4.387, 8.428], [7.995, 9.99, 9.893], [8.146, 13.77, 10.005], [13.657, 2.565, 3.104], [13.194, 4.928, 10.18]]}}, "structure_relaxed_by_dft": {"cubic_cell_side_angstrom": 14.262, "positions_angstrom": {"As": [[0.747, 3.144, 4.919], [6.562, 2.617, 13.586], [10.114, 3.608, 14.0], [7.486, 5.373, 3.278], [6.914, 12.852, 5.292], [3.396, 8.731, 1.798], [6.699, 2.021, 2.605], [1.95, 7.742, 12.9], [12.172, 9.516, 11.884], [3.868, 3.115, 0.978], [5.713, 4.623, 10.694], [13.419, 4.466, 1.594], [8.22, 8.509, 1.864], [4.134, 3.597, 4.658], [8.348, 11.801, 8.457], [0.847, 13.368, 9.496], [12.55, 13.049, 1.958], [12.763, 12.874, 11.993], [5.602, 9.997, 10.074], [13.754, 5.762, 7.072], [3.577, 13.908, 7.231], [10.56, 13.587, 4.865]], "Ge": [[9.382, 0.514, 1.156], [0.883, 6.165, 9.981], [11.681, 6.105, 11.517], [1.255, 7.796, 4.439], [11.027, 7.744, 0.26]], "S": [[2.237, 9.016, 11.017], [10.917, 9.838, 13.806], [5.072, 4.372, 13.8], [13.536, 11.126, 1.248], [10.946, 8.04, 10.648], [12.666, 6.616, 13.454], [9.045, 6.434, 4.589], [14.129, 6.093, 4.825], [11.445, 5.333, 2.387], [6.492, 7.365, 2.791], [5.806, 11.369, 3.907], [1.716, 0.977, 7.248], [0.418, 9.727, 5.3], [9.594, 1.461, 13.362], [2.324, 13.815, 13.879], [10.239, 5.468, 7.68], [1.655, 5.762, 7.922], [8.898, 6.853, 7.884], [0.452, 8.404, 10.231], [0.54, 12.091, 11.351], [6.855, 10.182, 1.009], [7.287, 14.235, 1.759]], "Se": [[3.36, 4.749, 2.645], [10.14, 2.194, 2.707], [4.855, 1.382, 4.013], [1.718, 2.997, 14.127], [1.17, 7.821, 2.054], [4.766, 0.928, 8.925], [3.514, 7.329, 5.05], [10.336, 12.617, 1.023], [13.549, 9.035, 7.034], [8.987, 11.734, 4.891], [12.266, 12.067, 4.163], [4.454, 13.722, 0.174], [7.54, 10.779, 13.254], [7.102, 6.543, 11.197], [14.174, 1.589, 11.748], [10.312, 1.484, 7.721], [3.874, 11.036, 4.885], [1.085, 0.748, 5.116], [9.77, 8.995, 7.267], [13.383, 3.369, 6.726], [11.272, 11.389, 10.701], [8.415, 2.068, 4.303], [8.078, 0.85, 8.174], [10.483, 4.99, 5.325], [8.789, 6.946, 0.076], [5.488, 11.191, 12.174], [5.103, 7.696, 10.534], [7.196, 2.837, 11.266], [12.384, 2.85, 0.072], [1.175, 11.534, 2.392], [2.855, 12.202, 8.808], [4.084, 7.771, 13.954], [2.363, 5.622, 11.736], [11.428, 13.783, 7.113], [4.179, 3.118, 8.173], [9.938, 4.504, 11.665], [6.111, 4.847, 5.192], [5.396, 0.725, 12.674], [1.335, 0.944, 1.003], [1.887, 1.095, 10.477], [11.469, 8.574, 5.825], [6.187, 11.821, 7.398], [2.751, 10.87, 0.812], [4.083, 9.2, 6.343], [11.889, 7.488, 2.465], [12.417, 0.547, 10.594], [6.152, 4.357, 8.34], [7.971, 9.856, 9.865], [8.13, 13.661, 10.011], [13.549, 2.566, 3.101], [13.16, 4.866, 10.146]]}}, "run_times": ["melt and quench on a learned NEP in LAMMPS, and an anneal on PET-MAD-S 1.6, 6 runs (100 atoms): 1,164 to 1,824 s each on 4 vCPUs (AMD EPYC).", "r²SCAN+rVV10 relaxation in VASP, 6 runs (100 atoms): 330 to 3,614 s each on 16 vCPUs (AMD EPYC, Intel Xeon).", "r²SCAN response to a field in VASP, 3 runs (100 atoms): 2,014 to 2,314 s each on 16 vCPUs (AMD EPYC).", "r²SCAN+rVV10 force constants in VASP, 3 runs (100 atoms): 686 to 821 s each on 16 vCPUs (AMD EPYC, Intel Xeon).", "r²SCAN+rVV10 elastic constants in VASP, 5 runs (100 atoms): 675 to 1,625 s each on 16 vCPUs (AMD EPYC).", "HSE06 levels in VASP, 4 runs (100 atoms): 236 to 251 s each on 16 vCPUs (AMD EPYC).", "r²SCAN optical spectrum in VASP, 4 runs (100 atoms): 479 to 928 s each on 16 vCPUs (AMD EPYC).", "r²SCAN+rVV10 elastic constants in VASP, with no result: 733 s on 16 vCPUs (AMD EPYC).", "r²SCAN response to a field in VASP, with no result: 111 s on 16 vCPUs (AMD EPYC)."]}